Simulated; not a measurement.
{"formula": "Rb6Au2I3Cl", "space_group": "C2/m", "property": "orbital make-up of the electronic states", "method": {"name": "r²SCAN+rVV10, with Löwdin's projections of the states", "program": "our DFT code", "known_error": "In our tests on 61 crystals, our DFT code and VASP agreed within 0.05 eV on a centre and 1 point on a share nine times in ten, but another choice of orbitals often changes a share by 10 to 60% of itself, and typically moves a centre by 0.1 eV, or by 0.3 for an early metal's d and 0.7 for a metal's p."}, "notes": ["Our DFT code projects the states on free atoms' orbitals, made orthogonal by Löwdin's method, and our own script averages over energy, so counts and shares are approximate.", "A shell's centre is the mean energy of the middle 80% of its filled states, over all its element's atoms, and its marks are the means around their 10% and 90% points. Its count includes its share of the bonds, so a formally empty shell has one too.", "Energies are from the valence-band top, and states are counted down to −12 eV, or −17 for Rb 4p, I 5p and Cl 3p. A shell may have gaps between its marks, so its centre is a mean and needn't be a level. Weight in a distant band can pull a mark far out, and the centre too.", "The shares of the highest filled and the lowest empty state are means over any states that are degenerate with them. Those within 0.3 eV can differ, since a flatter band nearby can outweigh that state.", "These states are calculated without spin–orbit coupling, which would split Au 5d, I 5p and Rb 4p.", "The remaining notes are on the crystal's structure and ground state.", "In our tests on compounds of Rh, Ir, Pd, Pt or Au with oxygen or a halogen, the gap in r²SCAN+rVV10 was typically 30 to 50% narrower than HSE06's, which may itself be too wide.", "With spin–orbit coupling a gap in r²SCAN+rVV10 is usually too narrow, so it needn't be nearer the real one than the gap without."], "caution": "Some of these results are doubtful; see the notes after them.", "values": {"filled_shells": {"Rb 4p": {"electrons_per_atom": 6.0, "centre_eV": -9.74, "lower_mark_eV": -9.8, "upper_mark_eV": -9.6}, "Au 5d": {"electrons_per_atom": 10.0, "centre_eV": -1.03, "lower_mark_eV": -1.1, "upper_mark_eV": -0.9}, "I 5p": {"electrons_per_atom": 5.7, "centre_eV": -0.82, "lower_mark_eV": -1.2, "upper_mark_eV": -0.4}, "Cl 3p": {"electrons_per_atom": 5.8, "centre_eV": -1.79, "lower_mark_eV": -1.8, "upper_mark_eV": -1.6}}, "shares_within_0.3_eV_of_the_valence_band_top_percent": {"I 5p": 19, "Au 5d": 1, "the rest": 79}, "shares_within_0.3_eV_of_the_conduction_band_bottom_percent": {"I 5p": 3, "Cl 3p": 1, "the rest": 96}, "shares_of_the_highest_filled_state_percent": {"the rest": 100}, "shares_of_the_lowest_empty_state_percent": {"I 5p": 3, "the rest": 97}}, "structure": {"cell": {"a": 8.618, "b": 14.917, "c": 8.585, "beta": 109.53}, "sites": [["Rb", "4i", 0.254, 0, 0.2316], ["Rb", "8j", 0.2376, 0.3383, 0.2279], ["Au", "4g", 0, 0.1658, 0], ["I", "2c", 0, 0, 0.5], ["I", "4h", 0, 0.3292, 0.5], ["Cl", "2b", 0, 0.5, 0]], "relaxed_in": "r²SCAN+rVV10", "starting_structure": "a calculated one from the Alexandria database"}, "ground_state": {"method": "r²SCAN+rVV10", "program": "our DFT code", "energy_above_hull_meV_per_atom": 49, "magnetic_order": "none"}, "notes_on_the_results": {"notes": ["The highest energy at which Rb 4p holds most of the states is −9.50 eV, and the next band begins 7.65 eV above that.", "The rest of the states lies in shells that aren't named, such as most elements' outer s, or in no orbital, as between the atoms. At the valence-band top and conduction-band bottom it is so large that the named shells are a poor description. Most metals' empty p shells aren't projected on, so their neighbours' counts and shares take in part of that weight."]}, "run_times": {"this_property": ["Our DFT code, r²SCAN+rVV10 single point with density of states (12 atoms, 48 k-points, 448-point k-mesh for the density of states): 1.7 min on 16 vCPUs (Intel Xeon)."]}}